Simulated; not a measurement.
{"formula": "SrCaRuO4", "space_group": "I4mm", "property": "magnetic ordering temperature, exchange couplings and magnons", "method": {"name": "r²SCAN linear response, with a classical Monte Carlo", "program": "The DFT code and UppASD 6.0.2", "known_error": "Our tests had too few crystals with such spins to give its error, but a weak ferromagnet's temperature can be over ten times too high."}, "notes": ["These values belong to the calculated collinear order, which may well not be the real one, and another order would have others.", "The spins are turned slightly, with all the electrons free to relax, and the energy is mapped on E = −Σ J e·e over pairs of unit vectors, so a positive J favours parallel spins.", "The response is on a k-mesh of 1,125 points, with 82 empty bands and a smearing of 0.1 eV.", "The model leaves out anisotropy, which can hold a collinear order against a small gain.", "The Curie–Weiss temperature is much rougher than an ordering temperature, and can have the wrong sign where couplings compete.", "A coupling's neighbours are the number of such pairs that an atom of its first site has, on average.", "An element's sites are numbered as they come in the structure.", "The remaining notes are on the crystal's structure and ground state.", "Without a U, r²SCAN can turn an insulating oxide or halide with moments into a metal.", "r²SCAN can give a metal moments that are too large, or that the real one lacks, and can choose the wrong order."], "caution": "Some of these results are doubtful; see the notes after them.", "structure": {"cell": {"a": 3.862, "c": 12.347}, "sites": [["Sr", "2a", 0, 0, 0], ["Ca", "2a", 0, 0, 0.2934], ["Ru", "2a", 0, 0, 0.6478], ["O", "2a", 0, 0, 0.479], ["O", "2a", 0, 0, 0.8098], ["O", "4b", 0, 0.5, 0.1516]], "relaxed_in": "r²SCAN", "starting_structure": "a calculated one from the Alexandria database"}, "values": {"curie_temperature_K": null, "mean_field_temperature_K": null, "curie_weiss_temperature_K": 311, "model_keeps_the_order": false, "magnon_bandwidth_meV": null, "mean_spins_with_what_they_induce_μB": {"Ru": 1.99}, "chief_couplings": [{"pair": "Ru–Ru", "distance_Å": 3.86, "neighbours": 4, "J_meV": 43.4}, {"pair": "Ru–Ru", "distance_Å": 5.46, "neighbours": 4, "J_meV": -7.8}, {"pair": "Ru–Ru", "distance_Å": 6.75, "neighbours": 8, "J_meV": 0.33}, {"pair": "Ru–Ru", "distance_Å": 7.72, "neighbours": 4, "J_meV": -22.4}, {"pair": "Ru–Ru", "distance_Å": 8.63, "neighbours": 8, "J_meV": 3.4}]}, "ground_state": {"method": "r²SCAN", "program": "dft", "energy_above_hull_meV_per_atom": 61, "magnetic_order": "ferromagnetic", "kind_of_order_is_decided_in_this_method": false}, "notes_on_the_results": {"notes": ["An oxide or a halide without a gap is often a false metal, whose couplings can be far from the real crystal's.", "In this calculation it is a metal. The moment on O3 (0.20 μB) counts as induced, and not as a spin.", "All of one atom's couplings add up to: Ru +80.3 meV. The model fades them out between 7 and 14 Å, and each sum is of the faded ones, though the chief couplings are given whole.", "Cooled in UppASD, the model ends in a spiral or canted state, 19 meV per spin below this order. That gain is 31.8% of the cooled state's energy. In that state the Ru–Ru pairs at 3.86 Å that are parallel in this order have a mean cosine of +0.42, and the Ru–Ru pairs at 7.72 Å that are parallel in this order have a mean cosine of −0.65.", "In a classical Monte Carlo (UppASD) the cooled state orders at 151 K, against 454 K in mean field. Since that state isn't the collinear order that was calculated, neither of its temperatures is given as a value. Couplings from small turns may not hold so far from the calculated order, so they suggest only that turning some spins would lower it. In one direction its order has next to no stiffness, since its layers or chains are hardly coupled or since couplings cancel, and a lone layer or chain of such spins never quite orders. So the Monte Carlo's figure is only an estimate: the temperature at which the order spreads across the finite sample that was simulated, or across one of its layers. Whether and where the real crystal orders would depend on its anisotropy and on quantum fluctuations, which are left out.", "The remaining notes are on the crystal's structure and ground state.", "The magnetic order is undecided, since the lowest states are too close to rank with confidence.", "The Ru ions lie on a symmetry axis and, by a rough count from the net moment, may have their d level partly filled, and no run started from a Jahn–Teller distortion that alternates from ion to ion. So r²SCAN could have missed a gap that needs such a distortion, or an order of the orbitals or charges.", "The ground state leaves out spin–orbit coupling, which is strong on Ru, and can change or remove the moments, and with them the order and any gap."]}, "run_times": {"this_property": ["r²SCAN single point (7 atoms, 147 k-points, spin-polarised, light settings): 13 s on 4 vCPUs (Intel Xeon).", "r²SCAN single point with exchange couplings (7 atoms, 1,125 k-points, spin-polarised): 2.5 min on 16 vCPUs (AMD EPYC).", "UppASD, classical Heisenberg Monte Carlo temperature scan with the model's ground state (1 spin and 63 couplings per cell, supercells of some thousands of spins): 48 s on 16 vCPUs (AMD EPYC).", "Together these used 54 vCPU-minutes."]}}